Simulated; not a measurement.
{"formula": "Hf4NiN2", "space_group": "Cmcm", "property": "Bader charges", "method": {"name": "r²SCAN, with Bader's analysis of the density", "program": "our DFT code", "known_error": "In our tests on over 100 crystals, our DFT code's and VASP's mean charges of an element differed by 0.01 e in the median, and by about 0.3 e at most, in perchlorates, where our DFT code's match a calculation with all the electrons."}, "notes": ["Sites are numbered by element in the order of the structure's list, and are given only where an element's atoms differ by 0.05 e or more.", "A Bader charge is not an oxidation state: in a salt it's usually smaller, and in an alloy it also counts how the atoms share the space.", "Our own script averages the atoms' charges, and gives any maximum of the density on a bond between two like atoms of a non-metal or metalloid to those atoms.", "Electrons between the atoms, as in an electride, count as an atom's unless the density has a maximum there.", "The values leave out spin–orbit coupling."], "values": {"mean_charges_e": {"Hf": 1.52, "Ni": -2.09, "N": -2.0}, "charges_of_unlike_sites_e": {"Hf1": 1.74, "Hf2": 1.19, "Hf3": 1.58}, "mean_basin_volumes_Å3": {"Hf": 13.9, "Ni": 20.6, "N": 12.3}}, "structure": {"cell": {"a": 3.252, "b": 10.84, "c": 11.457}, "sites": [["Hf", "4a", 0, 0, 0], ["Hf", "4c", 0, 0.4322, 0.25], ["Hf", "8f", 0, 0.2672, 0.6119], ["Ni", "4c", 0, 0.1134, 0.25], ["N", "8f", 0, 0.3657, 0.0596]], "relaxed_in": "r²SCAN", "starting_structure": "a calculated one from the Alexandria database"}, "ground_state": {"method": "r²SCAN", "program": "our DFT code", "energy_above_hull_meV_per_atom": 0, "magnetic_order": "none"}, "run_times": {"this_property": ["Our DFT code, r²SCAN single point with Bader charges (14 atoms, 450 k-points): 24 s on 16 vCPUs (AMD EPYC)."]}}